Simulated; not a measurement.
{"formula": "Ca3GeO", "space_group": "Pm-3m", "property": "point defect", "of": {"defect": "F on O's site"}, "method": {"name": "r²SCAN supercell at one k-point, searched from several starting structures in PBEsol, corrected for its size, and set against HSE06's band edges", "program": "VASP 6.6.1, with our DFT code for the band edges and the permittivity, and pydefect 0.10.1 for the correction", "known_error": "Twenty donors' levels were 0.15 eV from measured ones on average, but the seven deeper than 0.1 eV were 0.4 off and the worst 1.4; formation energies were 0.5 eV off for Schottky and Frenkel pairs, nearly all in halides, and a like calculation of neutral oxygen vacancies was 0.8 eV off."}, "notes": ["F₂ and O₂ are taken as no richer than at 1000 K and 1 bar, and all else is at 0 K.", "A DX centre isn't ruled out, since the search has missed that deep state of charge −1 in other such donors. Only the nearest neighbours are listed, so longer bonds may be left out.", "The remaining notes are on the crystal's structure and ground state.", "A measured crystal that otherwise matches it is reported with a distortion to a lower symmetry, which the calculated one lacks."], "caution": "Some of these results are doubtful; see the notes after them.", "structure": {"cell": {"a": 4.705}, "sites": [["Ca", "3c", 0, 0.5, 0.5], ["Ge", "1a", 0, 0, 0], ["O", "1b", 0.5, 0.5, 0.5]], "relaxed_in": "r²SCAN", "starting_structure": "a calculated one from the Materials Project"}, "values": {"host_band_gap_eV": 0.49, "stable_charges": [1, 0], "transition_levels": [{"charges": "+1/0", "above_valence_band_eV": 0.48, "below_conduction_band_eV": 0.0, "kind": "shallow donor"}], "formation_energy_with_fermi_level_at_valence_band_top_eV": {"+1": 0.54, "0": 1.02}, "formation_energy_with_fermi_level_in_mid_gap_eV": 0.78, "growth_for_these_energies": {"favours_the_defect": "most", "chemical_potentials_from_elements_at_0_K_eV": {"F": -6.37, "O": -6.54}, "in_equilibrium_with": ["elemental Ca", "solid Ca₂Ge from the Materials Project", "solid CaF₂ from the Materials Project"]}}, "ground_state": {"method": "r²SCAN", "program": "our DFT code", "energy_above_hull_meV_per_atom": 0, "magnetic_order": "none"}, "notes_on_the_results": {"notes": ["Charges from +1 to −1 were calculated, in a supercell of 50 atoms whose images lie 10.5 Å apart. There, at one mean-value k-point, away from Γ, VASP relaxed seven defect structures with PBEsol, and then, with r²SCAN, the best at each charge that the defect held. A relaxation stops, often at its first step in the second functional, once it is predicted to gain under 4 meV more in the first or 8 meV in the second, and that gain is counted. One that runs out of steps may have up to 50 meV left. The size correction (after Kumagai and Oba) uses a static permittivity of 31, from our DFT code's perturbation theory with r²SCAN. That functional gives this crystal a direct gap of only 0.24 eV, so the permittivity is a rough one, from a coarse k-mesh that avoids the points of high symmetry.", "Aligned by the mean electrostatic potential, HSE06's valence-band top lies 0.14 eV below r²SCAN's, and its conduction-band bottom 0.12 eV above r²SCAN's, whose gap is 0.23 eV with the supercell's settings. Unless it is said below, a deep level stays put while those edges move, so its depth changes by that edge's shift.", "The level (+1/0) is shallow: no deeper state of its electron was found by a search that began in PBEsol, and a hydrogen-like model with a calculated band mass of 0.17 free-electron masses binds it by under 0.01 eV.", "At a charge of +1, it has 6 Ca at 2.42 Å, where O had 6 Ca at 2.35 Å.", "Another form of this crystal is 2 meV per atom lower, so this one may be unstable to a distortion that this supercell can't hold.", "The remaining notes are on the crystal's structure and ground state.", "In r²SCAN, a gap as narrow as this crystal's is often half the real one, or less."]}, "run_times": {"this_property": ["Our DFT code, r²SCAN single point (5 atoms, 5×5×5 k-mesh): 4 s on 4 vCPUs (AMD EPYC).", "Our DFT code, HSE06 single point (5 atoms, 128 k-points): 9 s on 16 vCPUs (AMD EPYC).", "Our DFT code, HSE06 single point with band energies (5 atoms, 128 k-points, bands at 2 k-points): 20 s on 16 vCPUs (AMD EPYC).", "Our DFT code, r²SCAN single point with band energies (5 atoms, 256 k-points, bands at 4 k-points): 6 s on 4 vCPUs (AMD EPYC).", "Our DFT code, r²SCAN DFPT permittivity and Born charges with their ground state (5 atoms, 5×5×5 k-mesh): 36 s on 4 vCPUs (AMD EPYC).", "Our DFT code, r²SCAN DFPT Γ-point phonons with their ground state (5 atoms, 5×5×5 k-mesh): 2.2 min on 4 vCPUs (AMD EPYC).", "pydefect, finite-size charge corrections, 6 runs: 2 s each on 4 vCPUs (AMD EPYC), summing to 12 s.", "Its runs, timed or not, include those on the perfect crystal, and any on an element, but not those behind its hull of competing phases."]}}